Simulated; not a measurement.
{"fragment": "Ti(CH3)2Cp", "formula": "TiC7H11", "abbreviations": {"Cp": "cyclopentadienyl, C5H5"}, "face": "TiN(100)", "about": "Part of a network of reactions for the thermal atomic layer deposition of TiN on itself. The slab was cut from the crystal at rev-vdW-DF2's lattice (a = 4.230 Å), and is 6.4 Å thick, with its lowest 50% of atoms held and N and Ti outermost. In rev-vdW-DF2 it had the lowest surface energy of 6 endings with the film's own formula, of 6 low-index faces that aren't polar, each in its smallest cell. In rev-vdW-DF2's tests of this slab with Cl, CO and an adatom, a finer k-mesh than the energies' moved an energy of adsorption by up to 0.03 eV (1.4%), a wider cell (where the site was the same) by 0.010 eV (0.5%), and more held layers by 0.12 eV (6.2%), where the percentages are of those energies' mean size. Its low work function can bring the program's warning of density in the vacuum, but 7.5 Å more vacuum moved the energies of NH₃, NH₂ and Br by under 0.001 eV (0.1% of their binding). Vibrations are taken on a rigid slab, so by the reduced mass the stretch of a bond to one of its N, other than H's, can be a quarter or more too low.", "method": "Plane-wave PAW DFT. rev-vdW-DF2 made the structures and vibrations, from starts that learned potentials proposed, and r²SCAN+rVV10, optB88-vdW and RPBE are single points on those structures. optB88-vdW is close kin to rev-vdW-DF2, so their agreement shows little, and RPBE has no dispersion, so it binds large fragments too weakly. A star marks what is adsorbed. Each fragment is alone in its cell on a clean face, where a film that grows is crowded and rough. Energies are electronic, with no zero-point energy unless they say so. The slab is Ti48N48, with its lowest 48 atoms held, in a cell of 1.07 nm² by 25 Å, with a dipole correction. Its k-mesh is 2×2 shifted for structures and 3×3 for energies, which are extrapolated from a Gaussian smearing of 0.2 eV. Each energy had a search for lower electronic states. rev-vdW-DF2's also tested for a magnet, and the other methods have spin only where it found one. Free molecules and solids were relaxed in rev-vdW-DF2 too, in cells and meshes of their own, and each method has one cutoff for them and the slab. Atoms count as bonded within 1.22 times the sum of their covalent radii plus 0.1 Å, and hollows of different stacking aren't told apart. Wavenumbers are with the slab held still, so by the reduced mass the stretch of a bond to one of its atoms is too low, by up to about half where that atom is much the lighter.", "search": "The learned potential PET-MAD relaxed 112 starts, which were made by docking it at random sites. It then tried 96 changes to the lowest. Another learned potential relaxed 144 more starts. DFT relaxed 2 of the proposed structures.", "known_errors": ["Against 9 binding energies of H, O and small molecules on Ru, Rh and Ir, derived from measurements, the mean absolute error was 0.33 eV (29% of the mean size) in rev-vdW-DF2, 0.49 (43%) in r²SCAN+rVV10, 0.33 (29%) in optB88-vdW and 0.29 (25%) in RPBE. In rev-vdW-DF2, all of them were too strong. RPBE's error is mostly that of NH₃ and two alkanes, which it binds too weakly or not at all. In rev-vdW-DF2, 7 differences between them of over 0.2 eV (0.61 on average) were 25% off, and 100% had the right sign. So rev-vdW-DF2 missed our pass mark (0.2 eV and 25%, with differences under 50% off and 85% right in sign). Trends between faces are barely tested. No measured case had a halogen, a precursor or a large ligand, or was on Mo or a compound.", "In all 26 whole reactions that were checked against tabulated enthalpies (of metal halides, carbonyls and RuO₄), all four methods put the way from the gaseous precursor to the film too far uphill, by a mean 1.6 to 1.9 eV a molecule (47% to 57% of the mean size). Their spread doesn't show this error, and how it's shared among the steps is unknown.", "A random 75 early fragments were searched again, about three times as hard and from another seed. In rev-vdW-DF2 that found a state over 0.1 eV lower (3% of a mean formation energy) in 6 of them, by at most 0.8 eV. The larger ones among them had had about 50 to 65 starts on PET-MAD, where later ones have 112."], "first_starts_that_became_something_else_on_PET-MAD": {"Ti(CH3)(Cp)* + CH3*": 5, "Ti(C6H6)(CH3)* + H2*": 1, "Ti(cyclo[CH(CH3)CHCHCHCH])(CH3)*": 1}, "formation_energy_eV": {"reaction": "Ti(solid) + 7 CH4(g) → Ti(CH3)2(Cp)* + 8.5 H2(g)", "rev-vdW-DF2": 4.64, "r²SCAN+rVV10": 5.01, "optB88-vdW": 4.42, "RPBE": 7.16, "range": "2.74 eV, 52% of their mean size (0.59 eV without RPBE)", "signs": "agree"}, "in_rev-vdW-DF2": {"bonded": "Ti to 1 N and 4 Ti; C to 1 Ti (×2); H to 1 Ti (×2)", "bonds_to_the_slab_Å": {"Ti1–N(s)": [2.01], "Ti1–Ti(s)": [2.92, 2.93, 3.13, 3.14], "C2–Ti(s)": [2.43], "H3–Ti(s)": [2.13], "C6–Ti(s)": [2.43], "H7–Ti(s)": [2.12]}, "own_bonds_Å": {"Ti1–C2": 2.19, "Ti1–C6": 2.19, "Ti1–C10": 2.37, "Ti1–C12": 2.37, "C10–C12": 1.44, "Ti1–C14": 2.42, "C12–C14": 1.42, "Ti1–C16": 2.45, "C14–C16": 1.42, "Ti1–C18": 2.42, "C10–C18": 1.42, "C16–C18": 1.42}, "bader_charge_e": -0.14, "bader_charges_e": {"Ti1": 1.6, "C2": -0.53, "C6": -0.53, "C10": -0.21, "C12": -0.21, "C14": -0.12, "C16": -0.12, "C18": -0.12}, "work_function_eV": {"clean": 3.17, "with_it": 3.11}, "d_band_centre_of_the_bonded_atoms_when_clean_eV": 0.79, "largest_move_of_a_slab_atom_Å": 0.15, "wavenumbers_cm-1": "46 88 91 104 119 168 199 210 234 255 277 293 314 315 378 396 451 496 541 579 600 607 615 774 779 788 824 825 872 894 975 997 1040 1050 1115 1191 1208 1230 1342 1350 1358 1359 1394 1405 1416 1422 2819 2822 2911 2928 2993 2998 3092 3102 3127 3145 3151", "structure_Å": "Ti1 0.00 0.00 2.06; C2 2.15 0.26 2.42; H3 2.94 0.81 1.86; H4 1.96 0.92 3.28; H5 2.64 -0.65 2.79; C6 -0.61 2.07 2.42; H7 -0.44 3.02 1.86; H8 -1.64 2.15 2.81; H9 0.08 2.18 3.28; C10 -0.58 -2.18 2.78; H11 -0.42 -3.10 2.21; C12 -1.77 -1.38 2.80; H13 -2.69 -1.58 2.25; C14 -1.61 -0.40 3.81; H15 -2.34 0.36 4.07; C16 -0.34 -0.58 4.41; H17 0.09 0.05 5.19; C18 0.29 -1.67 3.78; H19 1.28 -2.06 4.01; Ti(s) -2.21 -0.52 -0.11; Ti(s) 0.35 -2.23 -0.11; Ti(s) -0.49 2.02 -0.01; Ti(s) 2.04 0.34 -0.01; N(s) -0.08 -0.11 0.05"}, "run_times": ["a search for a fragment's poses with the learned potential PET-MAD (115 atoms): 1,605 s on 16 vCPUs (Intel Xeon).", "relaxations with a learned potential, and not DFT (115 atoms): 26 s on one shared H100.", "rev-vdW-DF2 relaxation of a slab, 3 runs (96 to 115 atoms): 72 to 438 s each on 16 vCPUs (AMD EPYC, Intel Xeon).", "rev-vdW-DF2 single point on a slab, with a search for lower electronic states, 3 runs (96 to 115 atoms): 53 to 558 s each on 16 vCPUs (AMD EPYC, Intel Xeon).", "r²SCAN+rVV10 single point on a slab, with a search for lower electronic states, 2 runs (96 to 115 atoms): 141 to 383 s each on 16 vCPUs (AMD EPYC, Intel Xeon).", "optB88-vdW single point on a slab, with a search for lower electronic states, 2 runs (96 to 115 atoms): 53 to 54 s each on 16 vCPUs (AMD EPYC).", "RPBE single point on a slab, with a search for lower electronic states, 2 runs (96 to 115 atoms): 50 to 125 s each on 16 vCPUs (AMD EPYC, Intel Xeon).", "rev-vdW-DF2 force constants of an adsorbate by finite differences in the DFT code, 4 runs (115 atoms): 437 to 1,856 s each on 16 vCPUs (AMD EPYC, Intel Xeon)."]}